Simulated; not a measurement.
{"formula": "YPu2F11", "space_group": "Ibam", "property": "orbital make-up of the electronic states", "method": {"name": "r²SCAN+U (U = 1 eV on Pu), with Löwdin's projections of the states", "program": "dft", "known_error": "We haven't tested it with a U on an f shell, and without a U another choice of orbitals often changes a share by 10 to 60% of itself, and typically moves a centre by 0.1 eV, or by 0.3 for an early metal's d and 0.7 for a metal's p."}, "notes": ["The DFT code projects the states on free atoms' orbitals, made orthogonal by Löwdin's method, and our own script averages over energy, so counts and shares are approximate.", "A shell's centre is the mean energy of the middle 80% of its filled states, over all its element's atoms, and its marks are the means around their 10% and 90% points. Its count includes its share of the bonds, so a formally empty shell has one too.", "What a shell has below the lowest energy that is counted, as in the 2s bands of N, O and F, is left out, so its count can be short.", "Energies are from the valence-band top, and states are counted down to −12 eV. A shell may have gaps between its marks, so its centre is a mean and needn't be a level. Weight in a distant band can pull a mark far out, and the centre too.", "The U lowers the filled states of the shell that it acts on and raises the empty ones, so these figures depend on its size.", "In reality the 5f states of Pu are much changed by spin–orbit coupling and by correlation, which are left out, so their figures are only a rough guide.", "The shares of the highest filled and the lowest empty state are means over any states that are degenerate with them. Those within 0.3 eV can differ, since a flatter band nearby can outweigh that state.", "The rest of the states lies in shells that aren't named, such as most elements' outer s, or in no orbital, as between the atoms. Most metals' empty p shells aren't projected on, so their neighbours' counts and shares take in part of that weight.", "The d shells of Y and Pu are wide enough to take in part of the neighbours' states, so their weight in the filled states can be too high.", "The remaining notes are on the crystal's structure and ground state.", "With spin–orbit coupling a gap in r²SCAN+U is usually too narrow, so it needn't be nearer the real one than the gap without.", "r²SCAN+U can choose the wrong magnetic order, or give one to a crystal that really has none."], "caution": "The crystal's structure or ground state is in some doubt; see the notes after the results.", "structure": {"cell": {"a": 8.279, "b": 10.418, "c": 10.767}, "sites": [["Y", "4a", 0, 0, 0.25], ["Pu", "8j", 0.147, 0.318, 0], ["F", "4d", 0.5, 0, 0], ["F", "8j", 0.128, 0.7118, 0], ["F", "16k", 0.0897, 0.1724, 0.1404], ["F", "16k", 0.218, 0.0692, 0.3629]], "relaxed_in": "r²SCAN+U (U = 1 eV on Pu)", "starting_structure": "a calculated one from the Alexandria database"}, "values": {"filled_shells": {"Y 4d": {"electrons_per_atom": 0.9, "centre_eV": -3.39, "lower_mark_eV": -4.1, "upper_mark_eV": -2.3}, "Pu 6d": {"electrons_per_atom": 1.1, "centre_eV": -3.51, "lower_mark_eV": -4.4, "upper_mark_eV": -2.3}, "Pu 5f": {"electrons_per_atom": 4.5, "centre_eV": -1.07, "lower_mark_eV": -3.2, "upper_mark_eV": -0.1}, "F 2p": {"electrons_per_atom": 5.5, "centre_eV": -2.6, "lower_mark_eV": -4.0, "upper_mark_eV": -1.5}}, "shares_within_0.3_eV_of_the_valence_band_top_percent": {"Pu 5f": 72, "F 2p": 25, "the rest": 2}, "shares_within_0.3_eV_of_the_conduction_band_bottom_percent": {"Pu 5f": 94, "F 2p": 4, "the rest": 2}, "shares_of_the_highest_filled_state_percent": {"Pu 5f": 68, "F 2p": 29, "the rest": 2}, "shares_of_the_lowest_empty_state_percent": {"Pu 5f": 95, "F 2p": 3, "the rest": 2}}, "ground_state": {"method": "r²SCAN+U", "program": "dft", "energy_above_hull_meV_per_atom": 48, "magnetic_order": "antiferromagnetic"}, "notes_on_the_results": {"notes": ["The remaining notes are on the crystal's structure and ground state.", "The ground state's moments on plutonium are the spins alone, without the orbital moments that spin–orbit coupling brings. The real moments on plutonium, and their order, may be quite different, or they may vanish.", "The electrons with a U may settle in several states, and this is the lowest that a search found in this cell."]}, "run_times": {"this_property": ["r²SCAN+U single point with density of states (28 atoms, 4×4×4 k-mesh, 9×9×9 k-mesh for the density of states, spin-polarised): 11 min on 16 vCPUs (Intel Xeon)."]}}